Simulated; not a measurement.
{"formula": "Zn2SiO5", "space_group": "Imm2", "property": "effective masses", "method": {"name": "r²SCAN without spin–orbit coupling or phonons, as the bare bands' conductivity masses, averaged over each edge's carriers at 300 K", "program": "The DFT code and BoltzTraP2 26.3.1", "known_error": "We have no test on bands as narrow as its holes', whose masses depend strongly on the functional, and whose real carriers often hop as small polarons, while in our tests the electrons' masses of 12 semiconductors were 8% off HSE06's."}, "notes": ["A carrier's mass is the harmonic mean over directions.", "The distance to the next band is the least at one k-point, among the states within 0.1 eV of the edge.", "Coordinates of k are in the reciprocal axes of the conventional cell.", "The remaining notes are on the crystal's structure and ground state.", "The gap in r²SCAN is typically 20 to 30% too narrow, by our tests."], "values": {"electron_mass_mₑ": 0.54, "electron_masses_by_direction_mₑ": {"along b": 0.52, "along a": 0.52, "along c": 0.57}, "electron_density_of_states_mass_mₑ": 0.53, "effective_density_of_conduction_states_at_300_K_per_cm3": 9.6e+18, "conduction_bottom_at": "Γ", "distance_to_the_next_conduction_band_eV": 1.43, "hole_mass_mₑ": 9.1, "hole_masses_by_direction_mₑ": {"along a": 3.9, "along b": 20, "along c": 45}, "hole_density_of_states_mass_mₑ": 13, "effective_density_of_valence_states_at_300_K_per_cm3": 1.2e+21, "valence_top_at": "near k = (0.42, 0, 0)", "distance_to_the_next_valence_band_eV": 0.94}, "structure": {"cell": {"a": 7.686, "b": 11.125, "c": 5.078}, "sites": [["Zn", "8e", 0.2222, 0.1541, 0], ["Si", "4d", 0, 0.1376, 0.488], ["O", "2a", 0, 0, 0.3782], ["O", "2b", 0, 0.5, 0.629], ["O", "4c", 0.3471, 0, 0.9613], ["O", "4d", 0, 0.1431, 0.8072], ["O", "8e", 0.1733, 0.1996, 0.3665]], "relaxed_in": "r²SCAN", "starting_structure": "a calculated one from the Alexandria database"}, "ground_state": {"method": "r²SCAN", "program": "dft", "energy_above_hull_meV_per_atom": 115, "magnetic_order": "none"}, "run_times": {"this_property": ["r²SCAN single point with band energies (16 atoms, 45 k-points, bands at 54 k-points): 23 s on 4 vCPUs (AMD EPYC).", "r²SCAN single point with band energies, 4 runs (16 atoms, 45 k-points): from 13 s (bands at 91 k-points) to 26 s (bands at 320 k-points) on 16 vCPUs (AMD EPYC), summing to 76 s.", "BoltzTraP2, band interpolation and Boltzmann transport (16 atoms, 2 bands, 378 irreducible k-points): 4 s on 4 vCPUs (Intel Xeon).", "Together these used 22 vCPU-minutes."]}}